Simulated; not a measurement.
{"formula": "La3Fe2Sn7", "space_group": "Cmmm", "property": "orbital make-up of the electronic states", "method": {"name": "r²SCAN, with Löwdin's projections of the states", "program": "our DFT code", "known_error": "In our tests on 61 crystals, our DFT code and VASP agreed within 0.05 eV on a centre and 1 point on a share nine times in ten, but another choice of orbitals often changes a share by 10 to 60% of itself, and typically moves a centre by 0.1 eV, or by 0.3 for an early metal's d and 0.7 for a metal's p."}, "notes": ["Our DFT code projects the states on free atoms' orbitals, made orthogonal by Löwdin's method, and our own script averages over energy, so counts and shares are approximate.", "A shell's centre is the mean energy of the middle 80% of its filled states, over all its element's atoms, and its marks are the means around their 10% and 90% points. Its count includes its share of the bonds, so a formally empty shell has one too.", "Energies are from the Fermi level, and states are counted down to −12 eV, or −17 for La 5d, Sn 5s and Sn 5p. A shell may have gaps between its marks, so its centre is a mean and needn't be a level. Weight in a distant band can pull a mark far out, and the centre too.", "Densities of states are of both spins, and are converged to about 5%, except beside narrow peaks and in dips. Those at the Fermi level are averaged over about 0.1 eV, so beside a steep edge they take in its tail.", "The rest of the states lies in shells that aren't named, such as most elements' outer s, or in no orbital, as between the atoms. Most metals' empty p shells aren't projected on, so their neighbours' counts and shares take in part of that weight.", "The d shell of La is wide enough to take in part of the neighbours' states, so its weight in the filled states and at the Fermi level can be too high.", "The f shell of La is empty in the free atom, so its count is mixed in from other states, and its weight in the filled states and at the Fermi level depends much on the projection.", "These states are calculated without spin–orbit coupling, which would split Sn 5p.", "The remaining notes are on the crystal's structure and ground state.", "r²SCAN puts the magnetic metals Cr, Fe and Co too low in energy beside many of their compounds, so one that has been made can seem unstable, most of all where that element is among its competing phases.", "r²SCAN can give a metal moments that are too large, or that the real one lacks, and can choose the wrong order."], "caution": "The crystal's structure or ground state is in some doubt; see the notes after the results.", "values": {"filled_shells": {"La 5d": {"electrons_per_atom": 2.2, "centre_eV": -2.42, "lower_mark_eV": -7.4, "upper_mark_eV": -0.4}, "La 4f": {"electrons_per_atom": 0.2, "centre_eV": -1.37, "lower_mark_eV": -4.6, "upper_mark_eV": -0.2}, "Fe 3d": {"electrons_per_atom": 6.8, "centre_eV": -2.55, "lower_mark_eV": -3.9, "upper_mark_eV": -0.6}, "Sn 5s": {"electrons_per_atom": 1.4, "centre_eV": -7.46, "lower_mark_eV": -9.4, "upper_mark_eV": -3.5}, "Sn 5p": {"electrons_per_atom": 2.7, "centre_eV": -2.73, "lower_mark_eV": -6.4, "upper_mark_eV": -0.8}}, "states_at_the_fermi_level_per_eV_per_atom": 0.55, "mean_states_per_eV_per_atom_in_ranges_from_the_fermi_level": {"−1.5 to 0 eV": 0.62, "−0.3 to 0 eV": 0.5, "0 to 0.3 eV": 0.61, "0 to 1.5 eV": 0.71}, "shares_at_the_fermi_level_percent": {"Sn 5p": 31, "Fe 3d": 29, "La 5d": 24, "Sn 5s": 6, "La 4f": 5, "the rest": 5}, "states_at_the_fermi_level_per_eV_per_atom_of_its_element": {"La 5d": 0.53, "La 4f": 0.11, "Fe 3d": 0.95, "Sn 5s": 0.058, "Sn 5p": 0.29}}, "structure": {"cell": {"a": 4.692, "b": 27.876, "c": 4.701}, "sites": [["La", "2a", 0, 0, 0], ["La", "4j", 0, 0.3163, 0.5], ["Fe", "4i", 0, 0.1274, 0], ["Sn", "2c", 0.5, 0, 0.5], ["Sn", "4i", 0, 0.2187, 0], ["Sn", "4i", 0, 0.4112, 0], ["Sn", "4j", 0, 0.089, 0.5]], "relaxed_in": "r²SCAN", "starting_structure": "a calculated one from the Alexandria database"}, "ground_state": {"method": "r²SCAN", "program": "our DFT code", "energy_above_hull_meV_per_atom": 74, "magnetic_order": "antiferromagnetic"}, "notes_on_the_results": {"notes": ["Within 1.5 eV of the Fermi level the density of states, per eV and atom and averaged over about 0.1 eV, is highest (1.42) at the upper end of that range. Within 1.5 eV of the Fermi level it is lowest (0.50) at −0.20 eV.", "The remaining notes are on the crystal's structure and ground state.", "In its magnetic order, a distortion shifts atoms by up to 0.02 Å, which is averaged out in the structure that is given."]}, "run_times": {"this_property": ["Our DFT code, r²SCAN single point with density of states (24 atoms, 96 k-points, 490-point k-mesh for the density of states, spin-polarised): 5.2 min on 16 vCPUs (AMD EPYC)."]}}